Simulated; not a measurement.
{"formula": "Rb6InP3S14", "space_group": "C2/c", "property": "relaxed structure and formation energy", "method": {"name": "r²SCAN+rVV10", "program": "dft"}, "notes": ["A learned potential took the relaxation's first steps, and DFT finished it. No distortion of lower symmetry was looked for, except any that an order of spins or orbitals brings, so the crystal may be unstable against one.", "The hull is built from a list of measured and predicted phases of these elements, in the same method. Most of those were relaxed by a learned potential and then loosely by DFT, which in a few left the potential's cell as it was.", "A label such as Rb1 counts that element's sites, in the structure's order.", "The formation energy is relative to bcc Rb, fcc In, black P (measured enthalpies usually start from red P or else from white P, which lies higher) and orthorhombic S₈.", "Our list of phases has no other structure of this formula, so none was compared.", "The gap in r²SCAN+rVV10 is typically 20 to 30% too narrow, by our tests."], "values": {"formation_energy_eV_per_atom": -0.969, "energy_above_hull_meV_per_atom": 0, "cohesive_energy_eV_per_atom": 3.52, "band_gap_eV": 2.4, "gap_is_direct": true, "least_direct_gap_eV": 2.4, "density_g_per_cm3": 2.93, "volume_Å3_per_atom": 27.61, "magnetic_order": "none", "dimensions_of_bonding": 3, "is_polar": false, "nearest_neighbours_Å": {"P–S": 2.0, "S–S": 2.06, "In–S": 2.59, "Rb–S": 3.18}, "neighbours": {"Rb1": "9 S at 3.48 to 3.88 Å [1 more S at 4.16 Å]", "Rb2": "9 S at 3.34 to 3.57 Å", "Rb3": "9 S at 3.18 to 3.85 Å", "In": "6 S (2 at 2.59, 2 at 2.67 and 2 at 2.74 Å) [InS₆ octahedron, angles 76 to 100°]", "P1 and P2": "4 S at 2.00 to 2.14 Å", "S1 and S5": "1 P at 2.07 to 2.09 Å, 1 In at 2.67 to 2.74 Å (P–S–In 91 to 103°) and 4 Rb at 3.36 to 3.88 Å", "S2": "1 S at 2.06 Å, 1 In at 2.59 Å (S–S–In 102°) and 2 Rb at 3.44 and 3.52 Å", "S3 and S7": "1 P at 2.00 to 2.01 Å and 5 Rb at 3.26 to 3.85 Å", "S4": "1 S at 2.06 Å, 1 P at 2.14 Å (S–S–P 106°) and 3 Rb (1 at 3.39, 1 at 3.54 and 1 at 3.64 Å)", "S6": "1 P at 2.00 Å and 4 Rb at 3.18 to 3.51 Å"}, "shortest_distances_of_other_pairs_Å": {"Rb–P": 3.7}, "lowest_mixture_of_other_formulas": [{"formula": "Rb4P2S9", "space_group": "C2/c", "share_of_atoms": 0.668, "formation_energy_eV_per_atom": -0.937, "structure_is_by_analogy": true}, {"formula": "Rb2InP2S7", "space_group": "C2/m", "share_of_atoms": 0.138, "formation_energy_eV_per_atom": -0.854, "structure_is_by_analogy": true}, {"formula": "Rb3PS4", "space_group": "Pnma", "share_of_atoms": 0.103, "formation_energy_eV_per_atom": -1.205, "structure_is_from": "the Materials Project"}, {"formula": "RbIn3S5", "space_group": "P2/m", "share_of_atoms": 0.09, "formation_energy_eV_per_atom": -0.971, "structure_is_from": "the Materials Project"}], "energy_above_that_mixture_meV_per_atom": -12}, "measured": ["Measured at an unlisted temperature: a = 19.695 Å, b = 10.976 Å, c = 13.054 Å and β = 107.54° (Rothenberger et al., Inorganic Chemistry, 2010; COD 4315784). The relaxed volume is 1.5% smaller. In the measured cell, the relaxed fractional coordinates put every atom within 0.06 Å of its measured place.", "Measured: volume 28.03 Å³/atom (293 K, diffraction)."], "structure": {"cell": {"a": 19.552, "b": 10.961, "c": 12.952, "beta": 107.24}, "sites": [["Rb", "8f", 0.0932, 0.118, 0.0877], ["Rb", "8f", 0.1171, 0.3183, 0.4891], ["Rb", "8f", 0.215, 0.1143, 0.852], ["In", "4e", 0, 0.632, 0.25], ["P", "4e", 0, 0.943, 0.25], ["P", "8f", 0.1938, 0.4678, 0.8294], ["S", "8f", 0.0435, 0.1756, 0.66], ["S", "8f", 0.0428, 0.4803, 0.1288], ["S", "8f", 0.075, 0.0473, 0.3519], ["S", "8f", 0.1257, 0.3921, 0.239], ["S", "8f", 0.1302, 0.3747, 0.9052], ["S", "8f", 0.2325, 0.3621, 0.7343], ["S", "8f", 0.233, 0.0707, 0.5667]], "relaxed_in": "r²SCAN+rVV10", "before_relaxation": {"source": "a measured one from the Crystallography Open Database", "space_group": "C2/c", "cell": {"a": 19.695, "b": 10.976, "c": 13.054, "beta": 107.54}, "sites": [["Rb", "8f", 0.0945, 0.1185, 0.0873], ["Rb", "8f", 0.1168, 0.3169, 0.4903], ["Rb", "8f", 0.2155, 0.1127, 0.8509], ["In", "4e", 0, 0.6329, 0.25], ["P", "4e", 0, 0.9432, 0.25], ["P", "8f", 0.1917, 0.4672, 0.8294], ["S", "8f", 0.0414, 0.1747, 0.6599], ["S", "8f", 0.0424, 0.4843, 0.131], ["S", "8f", 0.0754, 0.047, 0.3492], ["S", "8f", 0.1245, 0.394, 0.24], ["S", "8f", 0.1294, 0.3734, 0.9036], ["S", "8f", 0.2306, 0.3629, 0.7362], ["S", "8f", 0.2353, 0.0684, 0.5664]]}}, "notes_on_the_results": {"notes": ["Through its 6 S, In shares an edge with 1 P, and corners with 2 P. Through its 4 S, P1 shares an edge with 1 In. Through its 4 S, P2 shares a corner with 1 In. That count leaves out Rb.", "The relaxed crystal is itself among the listed phases, one from the Materials Project, and the Materials Project or the COD lists a sample in its space group.", "No moments survive from a start with parallel spins.", "The band gap is direct, at a point near k = (0, 0.12, 0). Here k is in the reciprocal axes of the conventional cell."], "on_the_method": {"known_error": "On compounds with a large volume per atom in our tests, it missed measured formation enthalpies by 0.06 eV per atom and volumes by 1.7% on average. Its competing phases and elements may have used any of our builds. Put on one zero, their energies agreed within 0.13 meV per atom in nine of ten, but about one magnetic run in fifty ended in another state."}}, "run_times": {"relaxation_and_ground_state": ["The learned potential PET-MAD, first guess at the structure, which DFT may not use (48 atoms): 12 s on 4 vCPUs (AMD EPYC).", "r²SCAN+rVV10 single point, 2 runs (48 atoms): 16 s (8 k-points, spin-polarised) and 19 s (30 k-points) on 16 vCPUs (AMD EPYC).", "r²SCAN+rVV10 relaxation (48 atoms, 8 k-points, 8 steps): 33 s on 16 vCPUs (AMD EPYC).", "r²SCAN+rVV10 single point with band energies, 3 runs (48 atoms, 15 k-points): from 14 s (bands at 5 k-points) to 41 s (bands at 32 k-points) on 16 vCPUs (AMD EPYC), summing to 79 s.", "Together these used 40 vCPU-minutes."]}}